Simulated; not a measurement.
{"formula": "Ca4As3", "space_group": "Pbam", "property": "point defect", "of": {"defect": "As vacancy", "site": ["As", "4f", 0, 0.5, 0.1218]}, "method": {"name": "DD-RSH-CAM supercell at one k-point, with the atoms held where r²SCAN+rVV10 left them after a search in PBEsol, and corrected for its size", "program": "VASP 6.6.1, with our DFT code for the band gap and the permittivities, and pydefect 0.10.1 for the correction"}, "caution": "Some of these results are doubtful; see the notes after them.", "structure": {"cell": {"a": 11.48, "b": 12.018, "c": 10.346}, "sites": [["Ca", "4e", 0, 0, 0.1852], ["Ca", "4g", 0.1014, 0.2929, 0], ["Ca", "4g", 0.2261, 0.5766, 0], ["Ca", "4h", 0.1247, 0.1365, 0.5], ["Ca", "8i", 0.0938, 0.7357, 0.2725], ["Ca", "8i", 0.1762, 0.4338, 0.3235], ["As", "4f", 0, 0.5, 0.1218], ["As", "4g", 0.1394, 0.8571, 0], ["As", "4h", 0.0388, 0.5975, 0.5], ["As", "4h", 0.1354, 0.8864, 0.5], ["As", "8i", 0.1631, 0.1763, 0.2335]], "relaxed_in": "r²SCAN+rVV10", "starting_structure": "a measured one from the Crystallography Open Database"}, "values": {"host_band_gap_eV": 1.24, "stable_charges": null, "transition_levels": [{"charges": "+1/-1", "above_valence_band_eV": null, "below_conduction_band_eV": null}]}, "ground_state": {"method": "r²SCAN+rVV10", "program": "our DFT code", "energy_above_hull_meV_per_atom": 0, "magnetic_order": "none"}, "notes_on_the_results": {"notes": ["Charges from +3 to −1 were calculated, in a supercell of 56 atoms whose images lie 10.3 Å apart. There, at one mean-value k-point, away from Γ, VASP relaxed 13 defect structures with PBEsol, and then, with r²SCAN+rVV10, the best at each charge that the defect held. A relaxation stops, often at its first step in the second functional, once it is predicted to gain under 4 meV more in the first or 8 meV in the second, and that gain is counted. One that runs out of steps may have up to 50 meV left. The size correction (after Kumagai and Oba) uses a static permittivity of 18 to 24 by axis. Of three sites it is on the one that is lowest at a charge of +1, by 0.40 and 0.43 eV in PBEsol. Its other charges were started only there, and on another site its levels may differ. Of the five sites that As has, only three were calculated.", "VASP then ran DD-RSH-CAM on two of the defect's structures and on the perfect cell, with the atoms held. Those are the states that were stable in r²SCAN or might become so, and the hybrid hasn't tested any other charge. The valence-band top is the perfect cell's highest level, moved by r²SCAN's step from its k-point to the true top, and the gap of 1.2 eV is DD-RSH-CAM's by our DFT code. DD-RSH-CAM's share of exact exchange falls from 100% at short range to 12% at long range, which is the inverse of the crystal's electronic permittivity, and is half way between at 0.4 Å.", "As the Fermi level rises through the gap, the defect's charge seems to go from +1 to −1. (+1/−1) isn't settled: at a charge of 0, the search for a trapped electron found only one that has at most a quarter of its orbital on any one atom, and whose depth this method can't give. Such a carrier can still be a small polaron that one atom shares with its neighbours. By r²SCAN or r²SCAN+rVV10, with the self-interaction taken out, most that we examined had over two thirds of their orbital on seven atoms. Whatever that state's energy, the charges +1 and −1 cross 1.05 eV above the valence-band top and 0.19 eV below the conduction-band bottom, so the donor level is at least that deep. The charge of −1 may not be stable at all, since the state at a charge of 0 may lie lower.", "Counting from the valence-band top, the study from r²SCAN+rVV10's energies, in HSE06's gap of 1.1 eV, has (+1/−1) unsettled at 0.96 eV. Not all of that study's levels are settled.", "At a charge of +1, its nearest As (at first 2.52 Å away) moves about 0.15 Å inwards, and its 6 nearest Ca (at first 3.02 Å away) move about 0.05 Å outwards. At a charge of −1, its nearest As (at first 2.52 Å away) moves about 0.15 Å outwards, and its 6 nearest Ca (at first 3.02 Å away) move about 0.1 Å inwards.", "The remaining notes are on the crystal's structure and ground state.", "An estimate puts this formula's other structure higher. It rests on a stored DFT result in ABINIT's r²SCAN, shifted by a fit to the scale of our DFT code's r²SCAN+rVV10. Only the shift depends on a structure that a learned potential relaxed.", "At its size, the gap in r²SCAN+rVV10 is typically 20 to 40% too narrow, by our tests, and can be under half the real one."], "on_the_method": {"known_error": "This sort of defect wasn't checked systematically, but donors' levels deeper than 0.1 eV were 0.4 eV from measured ones on average, and anion vacancies' 0.2 eV."}}, "run_times": {"this_property": ["Our DFT code, r²SCAN DFPT permittivity and Born charges with their ground state (56 atoms, 3×3×3 k-mesh, further k-points of its own for the field's response): 8.2 min on 16 vCPUs (Intel Xeon).", "Our DFT code, RPA@r²SCAN dielectric matrix at one q-point with its ground state (56 atoms, 1 k-point, 5,954 empty bands, 100 eV screening cutoff): 17 min on 16 vCPUs (Intel Xeon).", "Our DFT code, DD-RSH-CAM single point (56 atoms, 4 k-points): 9.9 min on 32 vCPUs (Intel Xeon).", "Our DFT code, DD-RSH-CAM's screened stand-in single point with band energies (56 atoms, 4 k-points, bands at 1 k-point): 50 min on 32 vCPUs (Intel Xeon).", "Our DFT code, r²SCAN single point (56 atoms, 8 k-points): 45 s on 4 vCPUs (AMD EPYC).", "Our DFT code, r²SCAN single point (56 atoms, 36 k-points): 40 s on 16 vCPUs (AMD EPYC).", "Our DFT code, r²SCAN single point with band energies, 2 runs (56 atoms, 3×3×3 k-mesh): 30 s (bands at 8 k-points) and 70 s (bands at 42 k-points) on 16 vCPUs (AMD EPYC).", "Our DFT code, r²SCAN single point with band energies (56 atoms, 3×3×3 k-mesh, bands at 4 k-points): 80 s on 4 vCPUs (Intel Xeon 6975P-C).", "Our DFT code, HSE06 single point with band energies (56 atoms, 4 k-points, bands at 1 k-point): 35 min on 32 vCPUs (Intel Xeon).", "Our DFT code, r²SCAN DFPT Γ-point phonons, permittivity and Born charges with their ground state (56 atoms, 3×3×3 k-mesh, further k-points of its own for the field's response): 28 s on one H100 GPU.", "pydefect, finite-size charge corrections, 21 runs: 2 to 5 s each on 4 vCPUs (AMD EPYC), summing to 58 s.", "Its runs, timed or not, include those on the perfect crystal, and the semilocal search for the defect's structures."]}}